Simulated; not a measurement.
{"formula": "Sr2CuGaO3S", "space_group": "P4/nmm", "property": "point defect", "of": {"defect": "Si on Ga's site"}, "method": {"name": "HSE06 supercell at one k-point, with the atoms held where r²SCAN left them after a search in PBEsol, and corrected for its size", "program": "VASP 6.6.1, with our DFT code for the band gap and the permittivities, and pydefect 0.10.1 for the correction"}, "notes": ["Charges from +1 to −1 were calculated, in a supercell of 128 atoms whose images lie 10.9 Å apart. There, at one mean-value k-point, away from Γ, VASP relaxed ten defect structures with PBEsol, and then, with r²SCAN, the best at each charge that the defect held. A relaxation stops, often at its first step in the second functional, once it is predicted to gain under 4 meV more in the first or 8 meV in the second, and that gain is counted. One that runs out of steps may have up to 50 meV left. The size correction (after Kumagai and Oba) uses a static permittivity of 13.2 to 16.0 by axis.", "Only the nearest neighbours are listed, so longer bonds may be left out.", "A shallow level's depth isn't the hybrid's own, since the model takes its mass and permittivity from the study in r²SCAN.", "The remaining notes are on the crystal's structure and ground state.", "r²SCAN puts Cu's and Ag's filled d levels too high, so such a compound's gap is typically 0.8 to 1.5 eV too narrow, and can close."], "caution": "Some of these results are doubtful; see the notes after them.", "structure": {"origin_choice": 2, "cell": {"a": 3.858, "c": 15.749}, "sites": [["Sr", "2c", 0.25, 0.25, 0.1843], ["Sr", "2c", 0.25, 0.25, 0.4133], ["Cu", "2a", 0.75, 0.25, 0], ["Ga", "2c", 0.25, 0.25, 0.6884], ["O", "2c", 0.25, 0.25, 0.5693], ["O", "4f", 0.75, 0.25, 0.2884], ["S", "2c", 0.25, 0.25, 0.9099]], "relaxed_in": "r²SCAN", "starting_structure": "a calculated one from the Materials Project"}, "values": {"host_band_gap_eV": 2.06, "stable_charges": [1, 0], "transition_levels": [{"charges": "+1/0", "above_valence_band_eV": 2.04, "below_conduction_band_eV": 0.02, "kind": "shallow donor"}]}, "ground_state": {"method": "r²SCAN", "program": "our DFT code", "energy_above_hull_meV_per_atom": 15, "magnetic_order": "none"}, "notes_on_the_results": {"notes": ["VASP then ran HSE06 on two of the defect's structures and on the perfect cell, with the atoms held. Those are the states that were stable in r²SCAN or might become so, and the hybrid hasn't tested any other charge. The valence-band top is the perfect cell's highest level, moved by r²SCAN's step from its k-point to the true top, and the gap of 2.1 eV is HSE06's by our DFT code.", "As the Fermi level rises through the gap, the defect's charge goes from +1 to 0. (+1/0) is shallow: no deeper state of its electron was found, and a hydrogen-like model with a calculated band mass of 0.31 free-electron masses binds it by roughly 0.019 eV. No negative state was found to be stable in the gap.", "Counting from the valence-band top, the study from r²SCAN's energies, in the same gap, has (+1/0) shallow, about 0.019 eV from the conduction-band bottom by a hydrogen-like model.", "At a charge of +1, it has 5 O at 1.68 to 1.80 Å, where Ga had 5 O at 1.88 to 1.96 Å.", "At a charge of −1 the extra electrons spread widely from each of the search's usual starting structures that settled in PBEsol, whose conduction band lies too low. So four distorted starting structures were relaxed again at a k-point where that band lies 1.00 eV higher. None gave a settled structure with those electrons localised in the gap. A DX centre isn't ruled out."], "on_the_method": {"known_error": "Twenty donors' levels were 0.13 eV from measured ones on average, but the eight deeper than 0.1 eV were 0.3 off and the worst 1.2."}}, "run_times": {"this_property": ["Our DFT code, r²SCAN single point (16 atoms, 36 k-points): 10 s on 4 vCPUs (AMD EPYC).", "Our DFT code, HSE06 single point (16 atoms, 98 k-points): 77 s on 16 vCPUs (AMD EPYC).", "Our DFT code, r²SCAN single point with band energies (16 atoms, 98 k-points, bands at 4 k-points): 14 s on 4 vCPUs (AMD EPYC).", "Our DFT code, r²SCAN DFPT Γ-point phonons, permittivity and Born charges with their ground state (16 atoms, 98 k-points, further k-points of its own for the field's response): 64 s on 16 vCPUs (AMD EPYC).", "pydefect, finite-size charge corrections, 11 runs: 2 to 3 s each on 4 vCPUs, summing to 30 s.", "Its runs, timed or not, include those on the perfect crystal, and the semilocal search for the defect's structures."]}}